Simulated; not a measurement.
{"material": "amorphous SiO₂/largely crystalline HfO₂ with an oxide layer of 75% Tm and 25% Po", "family": "dipole layers between amorphous silica and largely crystalline hafnia", "design": {"dopant": "Po", "codopant": "Tm", "share": 75}, "added_cations_1e14_per_cm2": {"Po": 1.81, "Tm": 5.44}, "method": "Learned potentials made this structure. NEP89 quenched the two films, and PET-MAD relaxed them, and then, with every mass set to 25 u, melted the middle of the stack at 5000 K, held it at 3200 K for 4.5 ps, cooled it to 1400 K in 9 ps and then to 100 K, and relaxed it. r²SCAN in our DFT code at 500 eV (PAW, Γ point, dipole correction) then relaxed it for up to 12 steps, towards 0.12 eV/Å. Atoms tagged 0 stayed where the potentials put them, and those tagged 2 moved as one body. The undoped stacks' and crystalline oxides' values were calculated beforehand in our DFT code, with the same PAW files. A threshold shift is the vacuum step of a blank, which is the same stack with a layer of HfO₂, less this stack's. The learned potential is poor for open 4f shells, so it melted Lu in place of Tm, and only the DFT relaxation tells the two apart. There Tm is trivalent, with its 4f electrons held in the core, so their levels are left out of the gap.", "check_against_measurements": "This method missed its check: for six elements, differences between mean shifts were 0.32 V off, where 0.25 was allowed and predicting no change gives 0.44. That supports a large change's direction, and not its size. The other quantities are unchecked. No measured shift was compared for Po. No measured shift was compared for Tm.", "limits": "There is no silicon channel, gate metal or fixed charge, and the layer was put at the interface by hand. The potentials have no explicit long-range electrostatics. PET-MAD's energies favour large dipoles more than r²SCAN's do, so it probably exaggerates differences between layers. The slab's free faces can set its gap. The melt's height is fixed by an assumed volume for each oxide, which the added thickness mostly repeats.", "note": "This is one small glass. Its step scatters from glass to glass by 0.6 to 1.2 V, depending on the layer, so only the mean of many is a prediction. A state's shares are as our DFT code divides it among the atoms, and another division would give other shares.", "caution": "Some of these results are doubtful; see the notes after them.", "zero_of_the_shifts": "The blank only adds HfO₂ to HfO₂, which should shift nothing, yet its vacuum step lies 0.26 ± 0.05 V from that of the stack with no layer, for an unknown cause. So the zero of these shifts is unsure by about that much, and those from the blank were mostly more negative than the measured ones.", "threshold_shift_of_all_cells_V": {"mean": -0.529, "standard_error": 0.073, "cells": 125, "mean_from_the_stack_with_no_layer": -0.262}, "r2SCAN": {"vacuum_step_hafnia_less_silica_eV": 0.89, "slab_gap_eV": 1.838, "highest_filled_state_shares": {"Si": 0.0, "O": 0.95, "Hf": 0.05, "Tm": 0.0, "Po": 0.0}, "lowest_empty_state_shares": {"Si": 0.03, "O": 0.48, "Hf": 0.0, "Tm": 0.0, "Po": 0.49}, "threshold_shift_V": -2.506, "largest_force_left_eV_per_angstrom": 0.106, "dopants": {"Po": {"effective_coordination_number": 2.94, "oxygen_bond_angstrom": 1.993, "share_of_its_oxygens_on_Si": 0.83, "share_of_its_oxygens_on_Hf": 0.17}, "Tm": {"effective_coordination_number": 5.28, "oxygen_bond_angstrom": 2.214, "share_of_its_oxygens_on_Si": 0.42, "share_of_its_oxygens_on_Hf": 0.65}}, "Si_O_Si_bridges": 39, "oxygens_on_one_Si": 18, "O_O_bonds": 0}, "structure_from_the_learned_potentials": {"cell_angstrom": [10.5, 10.5, 29.0], "elements": "Si O Si O O O O O O Si O O O O Si Si O Si O Si O O O O Si O Si Si O O Si O O Si Si Si O O O Si O Si O O O Si Si Si Si O O O O O O O O O O O Si Si O O Si O O Si O O O O Hf O O O O O O O O O O O Hf Hf Hf O Hf O O O O O Hf Hf O O Hf O Hf O O O Hf O O O O Hf Hf O O Hf O O O O Hf Hf O O Hf Hf O O Hf O O Hf O O O Hf Hf O O O Hf O Hf O Hf O O Tm Tm Tm Tm O Tm O O Po O O Tm O O O Po O O O O", "tags": "111010101100101011100001100001100000100110101101111001101110001000011100111121222112111212221112212122221211222122212111211211122111122112212222111111111111111111111", "positions_angstrom": [[0.338, 8.468, 12.818], [3.877, 9.939, 14.174], [0.469, 5.921, 14.331], [9.895, 1.526, 6.049], [2.175, 3.201, 18.573], [2.95, 8.216, 5.327], [7.183, 5.16, 16.141], [3.954, 6.67, 8.752], [6.855, 2.199, 12.25], [7.482, 3.472, 11.577], [7.539, 0.433, 5.281], [5.524, 9.154, 5.252], [4.866, 5.309, 14.074], [8.316, 4.594, 7.693], [6.651, 9.123, 10.915], [4.426, 3.384, 8.575], [1.747, 0.936, 15.073], [7.2, 4.553, 8.824], [10.352, 1.029, 10.218], [0.412, 2.685, 6.592], [1.203, 8.597, 7.238], [1.874, 0.763, 8.217], [1.94, 2.366, 6.176], [7.191, 6.009, 9.533], [7.725, 6.228, 11.045], [10.326, 4.081, 6.027], [7.068, 9.426, 5.722], [8.041, 10.284, 8.322], [0.317, 2.795, 8.221], [5.317, 8.739, 10.028], [2.37, 9.968, 14.706], [9.375, 7.399, 7.273], [2.1, 6.208, 6.821], [9.219, 7.242, 5.655], [4.06, 9.236, 5.982], [2.875, 1.327, 7.027], [1.448, 9.357, 13.513], [3.12, 4.274, 8.247], [8.546, 5.795, 5.33], [5.858, 0.97, 16.343], [0.228, 4.676, 13.295], [1.636, 7.568, 6.049], [6.618, 10.038, 12.23], [5.764, 4.244, 8.222], [7.498, 3.426, 9.939], [3.268, 2.892, 11.253], [8.265, 1.59, 6.158], [4.141, 8.273, 9.008], [1.452, 7.682, 10.142], [4.471, 3.121, 10.17], [7.659, 10.009, 9.89], [0.289, 7.352, 5.122], [3.415, 0.221, 5.983], [9.116, 3.194, 11.84], [1.255, 7.559, 11.73], [9.588, 9.929, 7.986], [7.273, 7.706, 11.44], [2.724, 8.612, 9.78], [3.706, 1.942, 12.405], [7.849, 1.303, 7.736], [10.303, 8.498, 8.036], [2.657, 5.803, 8.296], [1.6, 6.153, 9.511], [7.112, 9.356, 7.354], [8.732, 4.411, 6.149], [4.313, 8.902, 7.533], [8.168, 8.371, 5.121], [0.95, 1.674, 9.275], [10.314, 7.284, 13.784], [0.048, 8.206, 9.588], [4.19, 2.051, 7.672], [7.878, 3.098, 5.656], [3.843, 9.029, 17.48], [7.104, 5.022, 11.977], [8.698, 2.698, 16.272], [9.876, 9.939, 15.831], [0.796, 4.234, 23.878], [0.768, 6.203, 20.172], [4.298, 4.235, 23.878], [0.797, 9.484, 23.879], [9.549, 1.825, 21.869], [2.955, 0.653, 17.866], [7.48, 7.431, 18.222], [7.798, 9.482, 23.878], [7.767, 3.672, 17.592], [10.199, 1.555, 15.62], [6.091, 6.78, 19.527], [4.299, 9.483, 23.878], [2.533, 7.14, 19.743], [6.048, 9.8, 22.059], [6.046, 1.827, 21.869], [9.549, 9.8, 22.058], [7.744, 5.979, 20.324], [4.72, 1.735, 15.451], [6.129, 1.546, 19.685], [2.547, 8.333, 23.449], [4.294, 7.043, 23.816], [10.333, 1.011, 17.751], [9.549, 3.083, 23.451], [9.348, 6.05, 11.094], [4.298, 5.668, 22.348], [7.8, 4.234, 23.879], [7.8, 7.042, 23.819], [4.299, 1.793, 23.826], [8.526, 6.712, 16.599], [2.548, 4.552, 22.06], [4.425, 0.448, 20.224], [7.624, 0.286, 20.248], [9.549, 4.547, 22.056], [6.048, 3.083, 23.452], [9.549, 8.332, 23.45], [4.516, 2.868, 19.688], [0.798, 7.041, 23.823], [4.3, 0.421, 22.353], [2.542, 7.079, 21.865], [4.487, 8.077, 19.165], [0.799, 1.792, 23.824], [9.178, 5.036, 18.063], [5.235, 5.641, 16.095], [0.394, 9.415, 17.537], [2.55, 1.83, 21.87], [4.567, 7.404, 16.464], [9.489, 0.941, 19.58], [2.548, 3.085, 23.453], [0.911, 0.835, 20.253], [2.124, 6.064, 14.412], [2.75, 1.521, 19.645], [6.049, 4.551, 22.06], [6.049, 7.076, 21.867], [3.853, 4.455, 18.691], [8.044, 2.567, 19.297], [2.458, 5.884, 18.182], [5.751, 5.213, 18.24], [7.799, 0.418, 22.351], [0.798, 5.67, 22.349], [9.384, 1.119, 13.816], [5.42, 10.187, 17.222], [7.798, 1.792, 23.821], [0.8, 0.42, 22.352], [6.832, 0.477, 15.134], [7.8, 5.667, 22.349], [9.551, 7.076, 21.867], [6.048, 8.333, 23.449], [2.549, 9.804, 22.061], [6.26, 2.027, 17.562], [8.332, 9.62, 14.447], [5.242, 0.906, 13.454], [8.914, 0.834, 11.809], [0.71, 4.72, 17.519], [7.798, 7.788, 15.208], [2.837, 2.258, 16.41], [9.542, 9.298, 12.39], [4.186, 5.79, 20.238], [3.492, 6.064, 12.926], [0.941, 3.164, 16.087], [2.03, 8.737, 18.683], [9.39, 7.21, 19.621], [3.966, 4.199, 16.658], [2.189, 9.117, 16.116], [1.94, 2.514, 10.342], [0.137, 4.46, 11.306], [2.768, 4.415, 11.839], [9.715, 9.431, 19.218], [10.174, 7.544, 17.521], [10.292, 5.65, 15.727]]}, "structure_after_r2SCAN": {"cell_angstrom": [10.5, 10.5, 29.0], "elements": "Si O Si O O O O O O Si O O O O Si Si O Si O Si O O O O Si O Si Si O O Si O O Si Si Si O O O Si O Si O O O Si Si Si Si O O O O O O O O O O O Si Si O O Si O O Si O O O O Hf O O O O O O O O O O O Hf Hf Hf O Hf O O O O O Hf Hf O O Hf O Hf O O O Hf O O O O Hf Hf O O Hf O O O O Hf Hf O O Hf Hf O O Hf O O Hf O O O Hf Hf O O O Hf O Hf O Hf O O Tm Tm Tm Tm O Tm O O Po O O Tm O O O Po O O O O", "tags": "111010101100101011100001100001100000100110101101111001101110001000011100111121222112111212221112212122221211222122212111211211122111122112212222111111111111111111111", "positions_angstrom": [[0.381, 8.301, 12.827], [3.967, 9.733, 14.012], [0.541, 5.738, 14.34], [9.895, 1.526, 6.049], [2.302, 2.892, 18.535], [2.95, 8.216, 5.327], [7.308, 4.879, 16.088], [3.954, 6.67, 8.752], [6.938, 2.116, 12.233], [7.54, 3.397, 11.56], [7.539, 0.433, 5.281], [5.524, 9.154, 5.252], [4.921, 5.033, 14.044], [8.316, 4.594, 7.693], [6.677, 9.068, 10.898], [4.426, 3.384, 8.575], [1.85, 0.703, 15.025], [7.201, 4.522, 8.828], [10.372, 0.993, 10.204], [0.412, 2.685, 6.592], [1.203, 8.597, 7.238], [1.874, 0.763, 8.217], [1.94, 2.366, 6.176], [7.172, 5.971, 9.536], [7.742, 6.168, 11.038], [10.326, 4.081, 6.027], [7.068, 9.426, 5.722], [8.041, 10.284, 8.322], [0.317, 2.795, 8.221], [5.32, 8.724, 10.025], [2.485, 9.753, 14.637], [9.375, 7.399, 7.273], [2.1, 6.208, 6.821], [9.219, 7.242, 5.655], [4.06, 9.236, 5.982], [2.875, 1.327, 7.027], [1.552, 9.157, 13.439], [3.12, 4.274, 8.247], [8.546, 5.795, 5.33], [5.943, 0.719, 16.33], [0.323, 4.57, 13.21], [1.636, 7.568, 6.049], [6.687, 9.969, 12.212], [5.764, 4.244, 8.222], [7.51, 3.384, 9.919], [3.306, 2.875, 11.262], [8.265, 1.59, 6.158], [4.135, 8.268, 9.015], [1.442, 7.638, 10.137], [4.49, 3.064, 10.147], [7.665, 9.952, 9.865], [0.289, 7.352, 5.122], [3.415, 0.221, 5.983], [9.185, 3.126, 11.759], [1.246, 7.379, 11.7], [9.588, 9.929, 7.986], [7.271, 7.643, 11.415], [2.714, 8.58, 9.785], [3.754, 1.894, 12.385], [7.849, 1.303, 7.736], [10.303, 8.498, 8.036], [2.657, 5.803, 8.296], [1.568, 6.131, 9.46], [7.112, 9.356, 7.354], [8.732, 4.411, 6.149], [4.313, 8.902, 7.533], [8.168, 8.371, 5.121], [0.965, 1.671, 9.288], [10.392, 7.115, 13.806], [0.054, 8.206, 9.582], [4.19, 2.051, 7.672], [7.878, 3.098, 5.656], [3.961, 8.732, 17.432], [7.162, 4.946, 11.967], [8.781, 2.436, 16.31], [9.99, 9.671, 15.769], [0.929, 3.846, 23.806], [0.917, 5.821, 20.038], [4.431, 3.847, 23.806], [0.93, 9.096, 23.806], [9.682, 1.437, 21.796], [3.069, 0.337, 17.808], [7.586, 7.128, 18.188], [7.93, 9.095, 23.805], [7.854, 3.42, 17.636], [10.292, 1.339, 15.664], [6.217, 6.45, 19.507], [4.432, 9.095, 23.806], [2.684, 6.815, 19.682], [6.181, 9.412, 21.986], [6.179, 1.439, 21.796], [9.682, 9.412, 21.985], [7.859, 5.597, 20.244], [4.782, 1.458, 15.443], [6.239, 1.182, 19.648], [2.68, 7.945, 23.377], [4.427, 6.655, 23.744], [10.467, 0.703, 17.709], [9.682, 2.696, 23.378], [9.362, 5.989, 11.02], [4.431, 5.28, 22.276], [7.933, 3.846, 23.806], [7.933, 6.654, 23.746], [4.432, 1.405, 23.753], [8.602, 6.444, 16.55], [2.68, 4.164, 21.988], [4.546, 0.082, 20.136], [7.74, -0.073, 20.168], [9.682, 4.16, 21.984], [6.181, 2.695, 23.379], [9.682, 7.944, 23.377], [4.641, 2.526, 19.665], [0.931, 6.654, 23.75], [4.432, 0.033, 22.28], [2.675, 6.691, 21.792], [4.61, 7.743, 19.086], [0.932, 1.405, 23.752], [9.274, 4.797, 18.061], [5.362, 5.346, 16.08], [0.516, 9.094, 17.48], [2.683, 1.443, 21.798], [4.671, 7.115, 16.36], [9.612, 0.588, 19.541], [2.681, 2.697, 23.381], [1.045, 0.455, 20.177], [2.19, 5.868, 14.445], [2.869, 1.188, 19.604], [6.182, 4.163, 21.988], [6.182, 6.688, 21.794], [4.005, 4.109, 18.653], [8.181, 2.23, 19.254], [2.659, 5.582, 18.113], [5.906, 4.875, 18.192], [7.932, 0.03, 22.279], [0.93, 5.282, 22.276], [9.464, 0.962, 13.824], [5.542, 9.903, 17.174], [7.931, 1.404, 23.748], [0.932, 0.032, 22.279], [6.912, 0.28, 15.094], [7.933, 5.279, 22.277], [9.684, 6.688, 21.794], [6.181, 7.945, 23.376], [2.682, 9.416, 21.989], [6.345, 1.773, 17.532], [8.396, 9.383, 14.459], [5.298, 0.793, 13.441], [8.964, 0.746, 11.874], [0.83, 4.51, 17.551], [7.861, 7.53, 15.162], [2.91, 2.0, 16.414], [9.597, 9.139, 12.383], [4.331, 5.454, 20.171], [3.59, 5.967, 13.027], [1.022, 2.933, 16.088], [2.154, 8.4, 18.594], [9.516, 6.826, 19.556], [4.109, 3.885, 16.612], [2.345, 8.852, 16.008], [1.943, 2.523, 10.357], [0.143, 4.434, 11.264], [2.893, 4.424, 11.808], [9.839, 9.091, 19.134], [10.31, 7.222, 17.437], [10.345, 5.358, 15.688]]}, "notes_on_the_results": {"known_limit": "Where our DFT code holds a lanthanide's 4f shell in the core, it uses pslibrary's PAW files with an added f projector. That projector was set by agreement with VASP, so a repeat in VASP isn't wholly independent. "}, "run_times": ["melt and quench of 2 cells with the learned potential PET-MAD, 64 runs (165 atoms): 2,279 to 7,648 s each on 4 vCPUs (AMD EPYC, Intel Xeon).", "r²SCAN relaxation in our DFT code, 127 runs (165 atoms): 363 to 1,879 s each on 16 vCPUs (AMD EPYC, Intel Xeon).", "HSE06 single point in our DFT code, 4 runs (165 atoms): 775 to 1,304 s each on 16 vCPUs (AMD EPYC, Intel Xeon)."]}